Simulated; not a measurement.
{"formula": "DyAl3Cl12", "space_group": "P3_112", "property": "doping limits", "method": {"name": "r²SCAN+rVV10 supercells of the charged native defects, at one k-point, corrected for their size, and set against HSE06's band edges", "program": "VASP 6.6.1, with our DFT code for the band edges and the permittivity, and pydefect 0.10.1 for the correction", "known_error": "Where two crystals' limits differed by 0.75 eV or more, the one with the lower value had reached the higher measured carrier density in 26 of 26 p-type pairs, mostly against three oxides, and 36 of 47 n-type ones, and in wide gaps the limits can be too hopeful by 0.7 eV or more."}, "notes": ["A limit is the Fermi level at which the first of these native defects costs nothing, and says nothing of whether a dopant dissolves or is shallow. The growth may be as rich in Cl as the element is at 0 K, and isn't limited by the hot gas.", "The remaining notes are on the crystal's structure and ground state.", "Dy is calculated as trivalent, with its 4f electrons held in the core, so their moment and levels are left out. Its PAW file is pslibrary's, regenerated with an added f projector that was set by agreement with VASP.", "The gap in r²SCAN+rVV10 is usually too narrow, but the 4f levels that are left out, above all Pr's and Tb's, can really lie inside a wide gap, and make the real one narrower still."], "caution": "Some of these results are doubtful; see the notes after them.", "values": {"host_band_gap_eV": 5.7, "p_type_limit_above_valence_band_eV": null, "n_type_limit_below_conduction_band_eV": 1.17, "growth_for_these_limits": "the best for each doping", "are_only_lower_bounds": true}, "structure": {"cell": {"a": 10.331, "c": 15.305}, "sites": [["Dy", "3a", 0.1689, 0.8311, "1/3"], ["Al", "3b", 0.9286, 0.0714, "5/6"], ["Al", "6c", 0.0305, 0.4434, 0.2653], ["Cl", "6c", 0.0092, 0.1754, 0.5147], ["Cl", "6c", 0.0208, 0.4775, 0.6087], ["Cl", "6c", 0.1589, 0.3401, 0.2846], ["Cl", "6c", 0.1616, 0.5028, 0.8041], ["Cl", "6c", 0.2796, 0.1297, 0.3849], ["Cl", "6c", 0.5007, 0.1808, 0.8753]], "relaxed_in": "r²SCAN+rVV10", "starting_structure": "a measured one from the Crystallography Open Database"}, "ground_state": {"method": "r²SCAN+rVV10", "program": "our DFT code", "energy_above_hull_meV_per_atom": 39, "magnetic_order_without_4f_moments": "none"}, "notes_on_the_results": {"notes": ["The limits are from vacancies of Dy, Al and Cl; the vacancy of a whole AlCl₄ ion; interstitial Dy, Al and Cl; the antisites Cl on Dy, Cl on Al, Dy on Cl and Al on Cl. Of the sites of Cl, only three were calculated. Net charges are in brackets, with any spin. With its electrons paired, each is taken at its usual charges, or, if it has none, at growing charges of both signs, up to one that is too great for it, and beyond 4 only as far as its ions' full charges lead. Unpaired electrons are tried where one of those states has a level for them. A listed state needn't be the defect's stable one anywhere in the gap, and at a high charge may include carriers that the host traps beside it. No molecular ion was calculated as an interstitial. The supercell has 48 atoms, and its images lie 10.3 Å apart. There, at one mean-value k-point, away from Γ, VASP relaxed 99 defect structures with PBEsol, and then, with r²SCAN+rVV10, each defect's best at each charge that it held. A relaxation stops, often at its first step in the second functional, once it is predicted to gain under 4 meV more in the first or 8 meV in the second, and that gain is counted. One that runs out of steps may have up to 50 meV left. The size correction (after Kumagai and Oba) uses a static permittivity taken as 3.9. In our DFT code's perturbation theory with r²SCAN a polar vibration is too near zero in frequency to fix the permittivity, and that vibration is taken as real and very soft.", "Aligned by the mean electrostatic potential, HSE06's valence-band top lies 0.61 eV below r²SCAN+rVV10's, and its conduction-band bottom 0.33 eV above r²SCAN+rVV10's, whose gap is 4.76 eV with the supercell's settings. The 4f electrons of Dy are held in the core, so any band edge, level or trapping that they would bring is left out. The chemical potentials are bounded by the crystal's competing phases, calculated in our DFT code with r²SCAN+rVV10 at 0 K. Any lower form of its own formula is ignored. These energies put the crystal 39 meV per atom above its competing phases of other formulas, so it is taken as level with them, which narrows the chemical potentials' range or fixes them.", "p-type limit: not settled, since the whole cell rearranged around one form of interstitial Dy (3+), interstitial Al (3+), Cl on Al (2+), Cl on Al (4+), Dy on Cl (4+) and Al on Cl (4+), which might pin first. The structures that did settle put it at 0.02 eV or more, counted from the valence-band top into the gap. With the Fermi level at that value, interstitial Cl (+) and the AlCl₄ vacancy (+) cost nothing. This is with chemical potentials, counted from the elements at 0 K, of −9.39 eV for Dy, −5.95 eV for Al and −0.49 eV for Cl, in equilibrium with solid AlCl₃ from the Materials Project and solid DyCl₃ from the Materials Project.", "In that growth, with the Fermi level at the valence-band top, the formation energies, in the order in which the donors would pin it, are −0.02 eV for interstitial Cl (+), −0.02 eV for the AlCl₄ vacancy (+), 0.09 eV for the Cl vacancy (+), 0.42 eV for interstitial Dy (3+) and 3.16 eV for interstitial Dy (2+, spin 1/2). For Dy on Cl (2+) and Al on Cl (2+) there is only a rough estimate from PBEsol, by which each would pin the Fermi level later. Interstitial Cl (+) has 2 Cl at 2.28 Å, and one Cl atom has moved 0.9 Å away from it.", "n-type limit: 1.17 eV, counted from the conduction-band bottom into the gap. With the Fermi level there, interstitial Cl (−) costs nothing. This is with chemical potentials, counted from the elements at 0 K, of −3.45 eV for Dy, 0.00 eV for Al and −2.47 eV for Cl, in equilibrium with elemental Al, solid AlCl₃ from the Materials Project and solid DyCl₃ from the Materials Project.", "In that growth, with the Fermi level at the conduction-band bottom, the formation energies, in the order in which the acceptors would pin it, are −1.17 eV for interstitial Cl (−), −2.04 eV for the Dy vacancy (3−), −0.97 eV for the Al vacancy (3−), −0.16 eV for the Cl vacancy (−), 0.87 eV for the Dy vacancy (2−, spin 1/2), 2.52 eV for Cl on Dy (2−), 2.79 eV for Cl on Al (2−), 6.31 eV for Cl on Dy (−, spin 1/2) and 6.39 eV for Cl on Al (−, spin 1/2). For a lower form of the Al vacancy (3−), the Al vacancy (2−), Cl on Dy (4−), Cl on Dy (3−), Cl on Al (4−), Cl on Al (3−), Dy on Cl (2−), Dy on Cl (4−), Al on Cl (2−) and Al on Cl (4−) there is only a rough estimate from PBEsol, by which each would pin the Fermi level later. Interstitial Cl (−) has 2 Al at 2.41 to 2.65 Å and 1 Dy at 3.01 Å.", "HSE06 often falls short in a gap this wide. DD-RSH-CAM, a hybrid whose exact exchange follows the crystal's screening in r²SCAN, puts the band edges 8.2 eV apart, by our DFT code and without spin–orbit coupling. With its edges in place of HSE06's, the same defects would give an n-type limit of 2.07 eV. That can't be trusted across so large a difference, but the limits from HSE06 are probably too hopeful.", "Interstitial Dy (4+) and Cl on Dy (2+) are left out, since each doesn't hold that charge here, and takes electrons from the valence band or from distant atoms. Whether a defect holds a charge was tested only in PBEsol or r²SCAN, so a state that is left out might be held with the Fermi level between r²SCAN's band edge and HSE06's. One of the runs for each of Cl on Al (4+) and Dy on Cl (4+) gave no usable energy, so a cheaper form may have been missed.", "The remaining notes are on the crystal's structure and ground state.", "Its volume ends 5% smaller than in the measured structure from which it began. The calculation leaves out thermal and zero-point expansion."]}, "run_times": {"this_property": ["Our DFT code, r²SCAN single point (48 atoms, 12 k-points): 48 s on 4 vCPUs (AMD EPYC).", "Our DFT code, r²SCAN single point (48 atoms, 48 k-points): 26 s on 16 vCPUs (AMD EPYC).", "Our DFT code, r²SCAN single point with band energies, 3 runs (48 atoms): from 18 s (12 k-points, bands at 3 k-points) to 33 s (12 k-points, bands at 18 k-points) on 16 vCPUs (AMD EPYC), summing to 70 s.", "Our DFT code, HSE06 single point (48 atoms, 3 k-points): 2.0 min on 32 vCPUs (AMD EPYC).", "Our DFT code, r²SCAN DFPT Γ-point phonons, permittivity and Born charges with their ground state (48 atoms, 12 k-points): 90 min on 16 vCPUs (AMD EPYC).", "pydefect, finite-size charge corrections, 110 runs: 1 to 3 s each on 4 vCPUs, summing to 3.8 min.", "Our DFT code, r²SCAN DFPT permittivity and Born charges with their ground state (48 atoms, 12 k-points): 9.8 min on 16 vCPUs (Intel Xeon).", "Our DFT code, RPA@r²SCAN dielectric matrix at one q-point with its ground state (48 atoms, 1 k-point, 5,902 empty bands, 100 eV screening cutoff): 14 min on 16 vCPUs (Intel Xeon).", "Our DFT code, DD-RSH-CAM single point (48 atoms, 3 k-points): 5.0 min on 32 vCPUs (Intel Xeon).", "Its runs, timed or not, include those on the perfect crystal, and any on an element, but not those behind its hull of competing phases."]}}